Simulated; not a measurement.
{"step": "N(CH3)2* → CH3NCH2* + H*", "face": "TiSi(210)", "about": "Part of a network of reactions for the thermal atomic layer deposition of TiSi on itself. The slab was cut from the crystal at rev-vdW-DF2's lattice (a = 6.520, b = 3.632, c = 4.994 Å), and is 8.2 Å thick, with its lowest 56% of atoms held and Si outermost. In rev-vdW-DF2 it had the lowest surface energy of 38 endings of 9 low-index faces that aren't polar, each in its smallest cell, at chemical potentials midway between those of the film's equilibria with its two neighbouring solids. In rev-vdW-DF2's tests of this slab with Cl, CO and an adatom, a finer k-mesh than the energies' moved an energy of adsorption by up to 0.005 eV (0.3%), a wider cell (where the site was the same) by 0.006 eV (0.4%), and more held layers by 0.03 eV (1.6%), where the percentages are of those energies' mean size.", "method": "Plane-wave PAW DFT in our DFT code. rev-vdW-DF2 made the structures and vibrations, from starts that learned potentials proposed, and r²SCAN+rVV10, optB88-vdW and RPBE are single points on those structures. optB88-vdW is close kin to rev-vdW-DF2, so their agreement shows little, and RPBE has no dispersion, so it binds large fragments too weakly. A star marks what is adsorbed. Each fragment is alone in its cell on a clean face, where a film that grows is crowded and rough. Energies are electronic, with no zero-point energy unless they say so. The slab is Ti32Si32, with its lowest 36 atoms held, in a cell of 0.97 nm² by 25 Å, with a dipole correction. Its k-mesh is 2×2 shifted for structures and 3×3 shifted for energies, which are extrapolated from a Gaussian smearing of 0.2 eV. Each energy had a search for lower electronic states. rev-vdW-DF2's also tested for a magnet, and the other methods have spin only where it found one. Wavenumbers are with the slab held still, so by the reduced mass the stretch of a bond to one of its atoms is too low, by up to about half where that atom is much the lighter. Reactants and products are each at their lowest found, and apart, from runs that aren't among those timed here. Atoms count as bonded within 1.22 times the sum of their covalent radii plus 0.1 Å, and hollows of different stacking aren't told apart.", "search": "The learned potential PET-MAD began 18 scans and 40 guesses with the bonds half made, and refined the lowest, which it also tried at 24 other places. Another learned potential climbed from 32 copies of the lowest tops. DFT tried 4 of the lowest paths, and a lower one may exist. Moves between sites and conformers are taken to be faster than the step. One calculator jumped between all these structures, which is the likely cause of any warning on its trajectory's energy.", "known_errors": ["Against 15 barriers of small molecules on Ru, Rh, Ir and NiAl, derived from measurements (three are those of functionals that match molecular beams, one of them RPBE), the mean absolute error was 0.41 eV (46% of the mean size) in rev-vdW-DF2, 0.50 (55%) in r²SCAN+rVV10, 0.35 (39%) in optB88-vdW and 0.16 (18%) in RPBE. On average rev-vdW-DF2 put the 7 from the gas 0.56 eV (77%) too low, the 5 splittings on the surface 0.29 eV (31%) too low and the 3 recombinations 0.28 eV (22%) too high. In rev-vdW-DF2, 29 differences between them of over 0.2 eV (0.87 on average) were 58% off, and 86% had the right sign. So rev-vdW-DF2 missed our pass mark (0.2 eV and 25%, with differences under 50% off and 85% right in sign). RPBE met it. Trends between faces are barely tested. No measured case had a halogen, a precursor or a large ligand, or was on Mo or a silicide.", "A random 162 steps were searched again on PET-MAD alone, about three times as hard and from another seed. In rev-vdW-DF2 its top was over 0.1 eV lower (about 14% of a typical barrier) in 24, and that much higher in 11. Only 10 of the lower ones were converged saddles that lead to the products, and those were at most 0.5 eV lower.", "As a test of the program alone, VASP made r²SCAN+rVV10 single points on the same structures for 1099 steps of smaller fragments without spin. Its barriers differed from our DFT code's by a mean 0.004 eV (0.6% of their mean size), and by at most 0.03."], "outcome": "The top is a saddle that was converged on DFT's forces, with a negative curvature along its mode. DFT relaxations from its two sides gave the structures before and after it. Those could stop at 0.05 eV/Å, so either may be a shelf and no true minimum.", "top_above_the_reactants_eV": {"rev-vdW-DF2": 0.96, "r²SCAN+rVV10": 1.05, "optB88-vdW": 1.04, "RPBE": 1.08, "range": "0.12 eV, 12% of their mean size (0.09 eV without RPBE)"}, "reaction_energy_eV": {"rev-vdW-DF2": 0.1, "r²SCAN+rVV10": 0.16, "optB88-vdW": 0.2, "RPBE": 0.38, "range": "0.28 eV, 133% of their mean size (0.10 eV without RPBE)", "signs": "agree"}, "rates": {"about": "By transition-state theory, at kT/h over the highest in free energy of the top and the two sides, with no tunnelling, diffusion or count of equivalent paths. Where two fragments meet, a constant is per site, and is to be multiplied by both coverages. The adsorbate's atoms vibrate harmonically on a rigid slab, with imaginary modes and those under 50 cm⁻¹ raised to that, which understates the entropy of what is loosely bound.", "°C": [200, 300, 400], "forward": {"rev-vdW-DF2_zero_point_change_to_the_top_eV": -0.17, "rev-vdW-DF2_prefactor_over_the_top_at_300_°C_per_s": "3.7e+12", "log10_rate_constant_per_s": {"rev-vdW-DF2": [4.1, 5.6, 6.7], "r²SCAN+rVV10": [3.1, 4.8, 6.0], "optB88-vdW": [3.2, 4.9, 6.1], "RPBE": [2.7, 4.5, 5.8], "range": [1.4, 1.1, 0.9], "range_without_RPBE": [1.0, 0.8, 0.7]}}, "backward": {"rev-vdW-DF2_zero_point_change_to_the_top_eV": -0.02, "rev-vdW-DF2_prefactor_over_the_top_at_300_°C_per_s": "1.5e+13", "log10_rate_constant_per_s": {"rev-vdW-DF2": [4.1, 5.7, 6.9], "r²SCAN+rVV10": [3.7, 5.4, 6.6], "optB88-vdW": [4.3, 5.9, 7.0], "RPBE": [5.8, 7.2, 8.1], "range": [2.1, 1.8, 1.5], "range_without_RPBE": [0.6, 0.5, 0.4]}}}, "in_rev-vdW-DF2": {"apart": {"N(CH3)2*": "N to 1 Si and 1 Ti", "CH3NCH2*": "C to 2 Ti; H to 1 Ti; N to 1 Si and 1 Ti", "H*": "H to 1 Si and 2 Ti"}, "along_the_path": {"before": {"eV_against_the_top_on_the_structures_mesh": -0.97, "parting_C1–H4_Å": 1.1, "bonded": "N to 1 Si and 1 Ti"}, "top": {"eV_against_the_top_on_the_structures_mesh": 0.0, "parting_C1–H4_Å": 1.74, "bonded": "C to 1 Ti; H to 1 Ti; N to 1 Si and 1 Ti"}, "after": {"eV_against_the_top_on_the_structures_mesh": -0.79, "parting_C1–H4_Å": 3.07, "bonded": "C to 2 Ti; H to 1 Ti; H to 1 Si and 2 Ti; N to 1 Si and 1 Ti"}}, "at_the_top": {"bonds_to_the_slab_Å": {"C1–Ti(s)": [2.27], "H4–Ti(s)": [1.8], "N5–Si(s)": [1.9], "N5–Ti(s)": [2.18]}, "own_bonds_Å": {"C1–H2": 1.09, "C1–H3": 1.1, "C1–N5": 1.41, "N5–C6": 1.48, "C6–H7": 1.1, "C6–H8": 1.1, "C6–H9": 1.1}, "bader_charge_e": -1.01, "bader_charges_e": {"C1": 0.19, "H2": 0.04, "H3": 0.04, "H4": -0.26, "N5": -1.38, "C6": 0.31, "H7": 0.02, "H8": 0.02, "H9": 0.01}, "work_function_eV": {"clean": 4.59, "with_it": 3.93}, "d_band_centre_of_the_bonded_atoms_when_clean_eV": 0.99, "largest_move_of_a_slab_atom_Å": 0.16, "wavenumbers_cm-1": "936i 123 139 186 216 282 321 436 484 509 756 901 993 1063 1091 1184 1206 1384 1419 1429 1432 1524 2921 2972 2986 3019 3058", "structure_Å": "C1 0.00 0.00 1.81; H2 0.58 0.37 2.67; H3 -1.06 0.29 1.83; H4 0.56 1.28 0.78; N5 0.29 -1.33 1.47; C6 1.20 -2.04 2.40; H7 1.51 -2.99 1.96; H8 2.09 -1.43 2.60; H9 0.66 -2.23 3.34; Ti(s) 0.92 -0.15 -0.26; Si(s) -0.72 -2.25 0.14"}}, "run_times": ["a search for a fragment's poses with the learned potential PET-MAD (73 atoms): 445 s on 16 vCPUs (Intel Xeon).", "a search for a step's saddles with the learned potential PET-MAD (73 atoms): 749 s on 16 vCPUs (AMD EPYC).", "rev-vdW-DF2 search for a saddle and its ends in our DFT code, with the learned potential PET-MAD choosing the steps, 2 runs (73 atoms): 417 to 437 s each on 16 vCPUs (AMD EPYC, Intel Xeon).", "rev-vdW-DF2 relaxation of a slab in our DFT code (64 atoms): 52 s on 16 vCPUs (Intel Xeon).", "rev-vdW-DF2 single point on a slab in our DFT code, with a search for lower electronic states, 3 runs (64 to 73 atoms): 60 to 227 s each on 16 vCPUs (AMD EPYC, Intel Xeon).", "r²SCAN+rVV10 single point on a slab in our DFT code, with a search for lower electronic states, 2 runs (64 to 73 atoms): 298 to 346 s each on 16 vCPUs (Intel Xeon).", "optB88-vdW single point on a slab in our DFT code, with a search for lower electronic states, 2 runs (64 to 73 atoms): 63 to 72 s each on 16 vCPUs (Intel Xeon).", "RPBE single point on a slab in our DFT code, with a search for lower electronic states, 2 runs (64 to 73 atoms): 32 s each on 16 vCPUs (AMD EPYC, Intel Xeon).", "searches for saddles and their ends with a learned potential, and not DFT (73 atoms): 17 s on one shared H100.", "rev-vdW-DF2 force constants of an adsorbate by finite differences in our DFT code, 2 runs (73 atoms): 258 to 584 s each on 16 vCPUs (AMD EPYC, Intel Xeon)."]}